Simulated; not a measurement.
{"formula": "Cu2MnTi3(PO4)6", "space_group": "P1", "property": "relaxed structure and formation energy", "method": {"name": "r²SCAN+U (U = 3 eV on Cu, 1.7 eV on Mn and 1.4 eV on Ti)", "program": "dft", "known_error": "On oxides, oxysalts and halides of mono- and divalent Cu in our tests, each left out of the fit of its elements' energies, it missed measured formation enthalpies by 0.02 eV per atom on average. Its competing phases and elements may have used any of our builds. Put on one zero, their energies agreed within 0.13 meV per atom in nine of ten, but about one magnetic run in fifty ended in another state."}, "notes": ["The hull is built from a list of measured and predicted phases of these elements, in the same method. Most of those were relaxed by a learned potential and then loosely by DFT, which in a few left the potential's cell as it was.", "The energies of the metals with a U, and of O₂, F₂ and Cl₂, each have a shift that is fitted to measured formation enthalpies.", "The states at the Fermi level are averaged over about 0.1 eV.", "A label such as Cu1 counts that element's sites, in the structure's order.", "The formation energy is relative to Cu's fitted energy, Mn's fitted energy, Ti's fitted energy, black P (measured enthalpies usually start from red P or else from white P, which lies higher) and O₂'s fitted energy.", "r²SCAN+U can choose the wrong magnetic order, or give one to a crystal that really has none.", "With a U, an order of the d orbitals can distort a crystal far more than it really does."], "caution": "Some of these results are doubtful; see the notes after them.", "values": {"formation_energy_eV_per_atom": -2.502, "energy_above_hull_meV_per_atom": 40, "band_gap_eV": 0.0, "states_at_fermi_level_per_eV_per_atom": 0.22, "unenhanced_sommerfeld_coefficient_mJ_per_K2_per_mol_of_atoms": 0.51, "density_g_per_cm3": 3.37, "volume_Å3_per_atom": 12.27, "magnetic_order": "ferrimagnetic", "kind_of_order_is_decided_in_this_method": false, "net_moment_μB_per_formula_unit": 1.0, "dimensions_of_bonding": 3, "is_polar": true, "nearest_neighbours_Å": {"P–O": 1.49, "Ti–O": 1.86, "Mn–O": 1.88, "Cu–O": 1.99}, "neighbours": {"Cu1 and Cu4": "6 O at 2.02 to 2.42 Å", "Cu2": "5 O (3 at 1.99 to 2.18 and 2 at 2.65 to 2.76 Å) [2 more O at 3.01 to 3.09 Å]", "Cu3": "6 O (4 at 2.03 to 2.12 and 2 at 2.48 to 2.59 Å)", "Mn1": "6 O (5 at 1.89 to 2.02 and 1 at 2.27 Å) [MnO₆ octahedron, uneven bonds, angles 75 to 103°]", "Mn2": "6 O at 1.88 to 2.25 Å [MnO₆ octahedron, uneven bonds, angles 74 to 100°]", "Ti1, Ti3, Ti4, Ti5 and Ti6": "6 O at 1.86 to 2.13 Å [TiO₆ octahedron, uneven bonds, angles 77 to 102°]", "Ti2": "6 O at 1.89 to 2.01 Å [TiO₆ octahedron, angles 84 to 95°]", "P1, P2, P3, P4, P5, P6, P7, P8, P9, P10, P11 and P12": "4 O at 1.49 to 1.56 Å", "O1, O6, O11, O15, O18, O27, O30, O35, O39, O42 and O43": "1 P at 1.53 to 1.56 Å, 1 Cu at 1.99 to 2.23 Å and 1 Ti at 1.99 to 2.13 Å", "O2, O5, O7, O8, O12, O13, O16, O17, O21, O23, O24, O25, O28, O32, O33, O37, O40, O41, O44 and O48": "1 P at 1.51 to 1.55 Å and 1 Ti at 1.86 to 1.95 Å (P–O–Ti 142 to 159°)", "O3, O26, O36 and O47": "1 P at 1.53 to 1.55 Å, 1 Ti at 1.95 to 1.96 Å (P–O–Ti 133 to 139°) and 1 Cu at 2.32 to 2.48 Å", "O4, O10, O20, O29 and O34": "1 P at 1.49 to 1.51 Å and 1 Mn at 1.89 to 2.02 Å (P–O–Mn 148 to 155°)", "O9, O31 and O38": "1 P at 1.52 to 1.53 Å, 1 Cu at 2.02 to 2.16 Å and 1 Mn at 2.03 to 2.27 Å", "O14": "1 P at 1.54 Å, 1 Mn at 2.01 Å and 1 Cu at 2.10 Å", "O19": "1 P at 1.53 Å, 1 Ti at 1.92 Å (P–O–Ti 144°) and 1 Cu at 2.65 Å", "O22 and O45": "1 P at 1.52 to 1.53 Å, 1 Mn at 1.88 to 1.92 Å (P–O–Mn 136 to 151°) and 1 Cu at 2.59 to 2.76 Å", "O46": "1 P at 1.53 Å, 1 Mn at 1.92 Å (P–O–Mn 138°) and 1 Cu at 2.36 Å"}, "shortest_distances_of_other_pairs_Å": {"Cu–Ti": 2.94, "Cu–P": 2.95, "Cu–Mn": 3.01}, "lowest_mixture_of_other_formulas": [{"formula": "MnTi4(PO4)6", "space_group": "R-3", "share_of_atoms": 0.729, "formation_energy_eV_per_atom": -2.8, "structure_is_from": "the Materials Project"}, {"formula": "Cu3(PO4)2", "space_group": "P-1", "share_of_atoms": 0.226, "formation_energy_eV_per_atom": -1.772, "structure_is_from": "the Materials Project"}, {"formula": "CuMn2(PO4)2", "space_group": "P-1", "share_of_atoms": 0.045, "formation_energy_eV_per_atom": -2.229, "structure_is_from": "OQMD"}], "energy_above_that_mixture_meV_per_atom": 40}, "structure": {"cell": {"a": 8.531, "b": 8.549, "c": 14.603, "alpha": 74.3, "beta": 88.66, "gamma": 60.36}, "sites": [["Cu", "1a", 0, 0, 0], ["Cu", "1a", 0.1722, 0.6128, 0.7563], ["Cu", "1a", 0.4954, 0.9637, 0.5019], ["Cu", "1a", 0.7551, 0.491, 0.25], ["Mn", "1a", 0.4239, 0.1442, 0.2874], ["Mn", "1a", 0.9251, 0.1497, 0.7847], ["Ti", "1a", 0.0724, 0.8495, 0.2148], ["Ti", "1a", 0.1882, 0.6295, 0.5373], ["Ti", "1a", 0.3228, 0.3525, 0.9655], ["Ti", "1a", 0.5761, 0.8537, 0.7182], ["Ti", "1a", 0.6774, 0.6403, 0.0397], ["Ti", "1a", 0.8301, 0.3503, 0.4633], ["P", "1a", 0.0774, 0.5333, 0.1334], ["P", "1a", 0.1299, 0.0316, 0.3771], ["P", "1a", 0.175, 0.2376, 0.6212], ["P", "1a", 0.3328, 0.7527, 0.8846], ["P", "1a", 0.3677, 0.9636, 0.1249], ["P", "1a", 0.4223, 0.461, 0.3646], ["P", "1a", 0.5847, 0.5392, 0.6257], ["P", "1a", 0.637, 0.0326, 0.8824], ["P", "1a", 0.6671, 0.2433, 0.1265], ["P", "1a", 0.8369, 0.7409, 0.3821], ["P", "1a", 0.8726, 0.9638, 0.6255], ["P", "1a", 0.9168, 0.4601, 0.8731], ["O", "1a", 0.0335, 0.7685, 0.6258], ["O", "1a", 0.0426, 0.2924, 0.5326], ["O", "1a", 0.0576, 0.7277, 0.1224], ["O", "1a", 0.1001, 0.1967, 0.7135], ["O", "1a", 0.104, 0.9897, 0.2847], ["O", "1a", 0.1065, 0.4377, 0.8701], ["O", "1a", 0.1459, 0.8771, 0.4637], ["O", "1a", 0.151, 0.4834, 0.0424], ["O", "1a", 0.158, 0.9184, 0.8975], ["O", "1a", 0.1907, 0.386, 0.2238], ["O", "1a", 0.1962, 0.9464, 0.1162], ["O", "1a", 0.2121, 0.3972, 0.6165], ["O", "1a", 0.292, 0.6217, 0.2769], ["O", "1a", 0.3012, 0.0465, 0.3865], ["O", "1a", 0.3033, 0.5918, 0.8776], ["O", "1a", 0.3423, 0.1199, 0.0349], ["O", "1a", 0.3537, 0.5127, 0.4555], ["O", "1a", 0.3564, 0.062, 0.6148], ["O", "1a", 0.3863, 0.5871, 0.6196], ["O", "1a", 0.3979, 0.0029, 0.2157], ["O", "1a", 0.408, 0.8083, 0.7922], ["O", "1a", 0.4358, 0.2718, 0.3743], ["O", "1a", 0.4731, 0.2215, 0.8815], ["O", "1a", 0.4742, 0.6781, 0.971], ["O", "1a", 0.5292, 0.3101, 0.0391], ["O", "1a", 0.5328, 0.7711, 0.1284], ["O", "1a", 0.5845, 0.7224, 0.6227], ["O", "1a", 0.5998, 0.9942, 0.7908], ["O", "1a", 0.6056, 0.177, 0.2191], ["O", "1a", 0.6126, 0.4408, 0.3576], ["O", "1a", 0.6551, 0.8955, 0.3978], ["O", "1a", 0.663, 0.8695, 0.9691], ["O", "1a", 0.6643, 0.4949, 0.5336], ["O", "1a", 0.6914, 0.3815, 0.7145], ["O", "1a", 0.6921, 0.408, 0.1326], ["O", "1a", 0.7001, 0.9506, 0.6249], ["O", "1a", 0.7897, 0.6261, 0.7866], ["O", "1a", 0.8117, 0.0415, 0.8875], ["O", "1a", 0.8208, 0.5757, 0.3684], ["O", "1a", 0.8414, 0.1224, 0.5356], ["O", "1a", 0.8443, 0.4993, 0.9661], ["O", "1a", 0.8525, 0.081, 0.1128], ["O", "1a", 0.8821, 0.5618, 0.1376], ["O", "1a", 0.906, 0.811, 0.2901], ["O", "1a", 0.9223, 0.9926, 0.7168], ["O", "1a", 0.9256, 0.2762, 0.8747], ["O", "1a", 0.9607, 0.2237, 0.3697], ["O", "1a", 0.9787, 0.6686, 0.4676]], "relaxed_in": "r²SCAN+U (U = 3 eV on Cu, 1.7 eV on Mn and 1.4 eV on Ti)", "before_relaxation": {"source": "a calculated one from the Materials Project", "space_group": "R3", "cell": {"a": 8.615, "c": 21.113}, "sites": [["Cu", "3a", 0, 0, 0], ["Cu", "3a", 0, 0, 0.5005], ["Mn", "3a", 0, 0, 0.1439], ["Ti", "3a", 0, 0, 0.3566], ["Ti", "3a", 0, 0, 0.6439], ["Ti", "3a", 0, 0, 0.8573], ["P", "9b", 0.0011, 0.7083, 0.7502], ["P", "9b", 0.0409, 0.374, 0.9168], ["O", "9b", 0.0039, 0.2028, 0.1892], ["O", "9b", 0.0217, 0.1846, 0.9222], ["O", "9b", 0.0243, 0.8368, 0.421], ["O", "9b", 0.1455, 0.667, 0.4767], ["O", "9b", 0.1476, 0.4785, 0.9762], ["O", "9b", 0.1481, 0.669, 0.3582], ["O", "9b", 0.1675, 0.4829, 0.2497], ["O", "9b", 0.1699, 0.6918, 0.7435]]}}, "notes_on_the_results": {"notes": ["A learned potential took the relaxation's first steps, and DFT finished it.", "Another order lies too close to the ground state for the kind of order to be decided.", "Through their 6 O, Cu1 and Cu3 each share faces with 1 Mn and 1 Ti, and corners with 6 P. Through its 5 O, Cu2 shares edges with 2 Ti and 1 P, and corners with 1 Mn and 3 P. Through its 6 O, Cu4 shares faces with 2 Ti, and corners with 6 P. Through its 6 O, Mn1 shares a face with 1 Cu, and corners with 6 P. Through its 6 O, Mn2 shares a face with 1 Cu, and corners with 1 Cu and 6 P. Through their 6 O, Ti1 and Ti4 to Ti6 each share a face with 1 Cu, and corners with 6 P. Through their 6 O, Ti2 and Ti3 each share an edge with 1 Cu, and corners with 6 P. Through its 4 O, each P shares an edge with 0 to 1 Cu, and corners with 1 to 2 Cu, 1 Mn and 3 Ti.", "No other structure of this formula was found to lie lower.", "The magnetic order is undecided, since the lowest states are too close to rank with confidence.", "Occupations of the d shells' natural orbitals, out of 1 for each spin, with U = 3 eV on Cu and 1.7 eV on Mn and 1.4 eV on Ti: Cu1, majority 1.00 × 3, 0.99 × 2 and minority 1.00 × 3, 0.99, 0.43; Cu3, majority 1.00 × 2, 0.99 × 3 and minority 1.00 × 2, 0.99 × 2, 0.47; Cu4, majority 1.00 × 2, 0.99 × 3 and minority 1.00 × 2, 0.99 × 2, 0.52; Cu2, 1.00 × 2, 0.99 × 2, 0.96 in both spins. Other sites are left out.", "The electrons with a U may settle in several states, and this is the lowest that a search found in this cell. The orbitals with a U have less symmetry than the starting structure, and the atoms were free to follow.", "Any gap is under 0.05 eV. Its Fermi level lies about 0.2 eV above a gap of about 0.4 eV, with 3 electrons between them for every 72 atoms, and less than 0.1 eV below a gap of about 0.5 eV, with 2 holes between them for every 72 atoms.", "The crystal comes out as a metal with its U, which suits insulators: a U favours moments, and an order of charges or orbitals that would open a gap can be missed.", "r²SCAN+U can leave a compound of trivalent Mn without a gap, and in another magnetic order, where the real one is an insulating antiferromagnet.", "The search for its ground state included starts in which octahedra of Mn had been given a Jahn–Teller distortion, and the lowest state came from those. Other distortions weren't searched for, so the crystal may be unstable against one.", "Its competing phases had fewer starts in their searches, so one with Mn may have a lower state too, which would raise the energy above the hull."]}, "run_times": {"relaxation_and_ground_state": ["The learned potential PET-OMat, first guess at the structure, which DFT may not use (36 atoms): 16 s on 4 vCPUs (AMD EPYC).", "r²SCAN+U single point (36 atoms, 3×3×3 k-mesh, spin-polarised): 45 s on 16 vCPUs (AMD EPYC).", "r²SCAN+U search for the lowest filling of the orbitals, 3 runs (36 atoms, spin-polarised, light settings): from 63 s (8 k-points) to 15 min (9 k-points) on 4 vCPUs (AMD EPYC), summing to 25 min.", "r²SCAN+U search for the lowest filling of the orbitals (72 atoms, 4 k-points, spin-polarised, light settings): 53 s on 16 vCPUs (Intel Xeon).", "r²SCAN+U single point, 28 runs (spin-polarised): from 25 s (36 atoms, 3×3×3 k-mesh, light settings) to 7.8 min (72 atoms, 108 k-points) on 16 vCPUs (AMD EPYC), summing to 46 min.", "r²SCAN+U relaxation, 2 runs (36 atoms, spin-polarised): 5.6 min (98 k-points, 11 steps) and 7.8 min (5×5×5 k-mesh, 14 steps) on 16 vCPUs (AMD EPYC).", "r²SCAN+U single point, 12 runs (spin-polarised): from 52 s (72 atoms, 12 k-points, light settings) to 24 min (72 atoms, 108 k-points) on 16 vCPUs (Intel Xeon), summing to 92 min.", "r²SCAN+U relaxation, 5 runs (72 atoms, 60 k-points, spin-polarised): from 15 min (6 steps) to 85 min (23 steps) on 16 vCPUs (Intel Xeon), summing to 2.5 h.", "r²SCAN+U single point with band energies, 2 runs (72 atoms, 108 k-points, spin-polarised): 9.2 min (bands at 31 k-points) and 23 min (bands at 132 k-points) on 16 vCPUs (Intel Xeon).", "Together these used 91 vCPU-hours."]}}